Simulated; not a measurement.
{"formula": "Y4Ga2O9", "space_group": "P2_1/c", "property": "relaxed structure and formation energy", "method": {"name": "r²SCAN", "program": "dft", "known_error": "On oxides and halides in our tests, it missed measured formation enthalpies by 0.07 eV per atom and volumes by 1% on average. Its competing phases and elements may have used any of our builds. Put on one zero, their energies agreed within 0.13 meV per atom in nine of ten, but about one magnetic run in fifty ended in another state."}, "notes": ["The hull is built from a list of measured and predicted phases of these elements, in the same method. Most of those were relaxed by a learned potential and then loosely by DFT, which in a few left the potential's cell as it was.", "In our tests the cohesive energies of 22 transition metals missed by 0.4 eV per atom on average, and a compound carries its elements' errors in proportion.", "A label such as Y1 counts that element's sites, in the structure's order.", "The formation energy is relative to hcp Y (ferromagnetic in r²SCAN, unlike the real metal; the moments lower that metal by about 40 meV per Y atom), α-Ga and O₂ molecules.", "The relaxed crystal is itself among the listed phases, one from the Materials Project.", "The gap in r²SCAN is typically 20 to 30% too narrow, by our tests."], "structure": {"cell": {"a": 7.379, "b": 10.587, "c": 11.321, "beta": 108.04}, "sites": [["Y", "4e", 0.0202, 0.102, 0.301], ["Y", "4e", 0.1624, 0.6188, 0.5848], ["Y", "4e", 0.3418, 0.1265, 0.9392], ["Y", "4e", 0.4791, 0.6158, 0.2198], ["Ga", "4e", 0.2091, 0.1725, 0.6244], ["Ga", "4e", 0.3431, 0.6694, 0.8923], ["O", "4e", 0.068, 0.2352, 0.4749], ["O", "4e", 0.0785, 0.5083, 0.3942], ["O", "4e", 0.2084, 0.744, 0.2517], ["O", "4e", 0.2118, 0.0051, 0.6529], ["O", "4e", 0.2328, 0.2438, 0.2716], ["O", "4e", 0.3041, 0.5064, 0.8405], ["O", "4e", 0.3675, 0.7346, 0.0456], ["O", "4e", 0.4315, 0.2559, 0.1123], ["O", "4e", 0.4358, 0.5068, 0.6082]], "relaxed_in": "r²SCAN", "before_relaxation": {"source": "a calculated one from the Materials Project", "space_group": "P2_1/c", "cell": {"a": 7.47, "b": 10.722, "c": 11.415, "beta": 108.16}, "sites": [["Y", "4e", 0.0214, 0.0991, 0.3017], ["Y", "4e", 0.1644, 0.619, 0.5889], ["Y", "4e", 0.3376, 0.1226, 0.936], ["Y", "4e", 0.4778, 0.6119, 0.2208], ["Ga", "4e", 0.2096, 0.178, 0.625], ["Ga", "4e", 0.3422, 0.6743, 0.8922], ["O", "4e", 0.0661, 0.2348, 0.4733], ["O", "4e", 0.0781, 0.5083, 0.3948], ["O", "4e", 0.2087, 0.7375, 0.2522], ["O", "4e", 0.2119, 0.0111, 0.6566], ["O", "4e", 0.2369, 0.2391, 0.2736], ["O", "4e", 0.2993, 0.5144, 0.8297], ["O", "4e", 0.3625, 0.7302, 0.0473], ["O", "4e", 0.4308, 0.2493, 0.1098], ["O", "4e", 0.4357, 0.5099, 0.6066]]}}, "values": {"formation_energy_eV_per_atom": -3.282, "energy_above_hull_meV_per_atom": 29, "cohesive_energy_eV_per_atom": 6.46, "band_gap_eV": 4.28, "gap_is_direct": true, "least_direct_gap_eV": 4.28, "density_g_per_cm3": 5.05, "volume_Å3_per_atom": 14.02, "magnetic_order": "none", "dimensions_of_bonding": 3, "is_polar": false, "nearest_neighbours_Å": {"Ga–O": 1.8, "Y–O": 2.2}, "neighbours": {"Y1": "6 O at 2.20 to 2.36 Å [YO₆ octahedron, angles 74 to 115°]", "Y2": "7 O (6 at 2.24 to 2.36 and 1 at 3.00 Å)", "Y3": "7 O at 2.27 to 2.63 Å [1 more O at 3.34 Å]", "Y4": "7 O at 2.26 to 2.53 Å", "Ga1 and Ga2": "4 O at 1.80 to 1.86 Å [GaO₄, with angles of 91 to 129°]", "O1, O3, O5 and O7": "1 Ga at 1.82 to 1.85 Å and 3 Y at 2.20 to 2.63 Å", "O2": "4 Y at 2.30 to 2.36 Å", "O4": "1 Ga at 1.80 Å and 2 Y at 2.25 and 2.28 Å", "O6": "1 Ga at 1.82 Å and 3 Y (1 at 2.31, 1 at 2.32 and 1 at 3.00 Å)", "O8": "2 Ga at 1.85 and 1.86 Å (131° apart) and 2 Y at 2.31 and 2.34 Å", "O9": "4 Y at 2.26 to 2.30 Å"}, "shortest_distances_of_other_pairs_Å": {"Y–Ga": 3.3, "Ga–Ga": 3.37, "Y–Y": 3.54}, "lowest_mixture_of_other_formulas": [{"formula": "Y3Ga5O12", "space_group": "Ia-3d", "share_of_atoms": 0.533, "formation_energy_eV_per_atom": -2.82, "structure_is_from": "the Materials Project"}, {"formula": "Y2O3", "space_group": "Ia-3", "share_of_atoms": 0.467, "formation_energy_eV_per_atom": -3.871, "structure_is_from": "the Materials Project"}], "energy_above_that_mixture_meV_per_atom": 29}, "notes_on_the_results": {"notes": ["DFT reaches this structure both by itself and after a learned potential has taken the relaxation's first steps. No distortion of lower symmetry was looked for, except any that an order of spins or orbitals brings, so the crystal may be unstable against one.", "Through its 6 to 7 O, each Y shares edges with 5 to 8 Y and 0 to 2 Ga, and corners with 1 to 2 Y and 1 to 5 Ga. Through its 4 O, Ga1 shares edges with 2 Y, and corners with 6 Y and 1 Ga (Ga–O–Ga 131°). Through its 4 O, Ga2 shares edges with 3 Y, and corners with 5 Y and 1 Ga (Ga–O–Ga 131°).", "Learned potentials relaxed some other structures of this formula and put them higher, and DFT didn't calculate them, so one may still be lower. The nearest is in space group Pbcn, and is estimated to lie about 40 meV per atom higher.", "No moments survive from a start with parallel spins.", "The band gap is direct, at Γ."]}, "run_times": {"relaxation_and_ground_state": ["The learned potential PET-MAD, first guess at the structure, which DFT may not use (60 atoms): 21 s on 4 vCPUs (AMD EPYC).", "r²SCAN single point, 3 runs (60 atoms): from 35 s (12 k-points, spin-polarised) to 3.4 min (48 k-points) on 4 vCPUs, summing to 4.8 min.", "r²SCAN relaxation, 2 runs (60 atoms, 12 k-points): 34 s (5 steps) and 42 s (4 steps) on 4 vCPUs.", "r²SCAN single point with band energies (60 atoms, 12 k-points, bands at 54 k-points): 54 s on 16 vCPUs (AMD EPYC).", "r²SCAN single point with band energies (60 atoms, 12 k-points, bands at 11 k-points): 26 s on 4 vCPUs (AMD EPYC 9R45).", "Together these used 42 vCPU-minutes."]}}